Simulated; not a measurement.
{"formula": "ScFe2B2", "space_group": "I4/mmm", "property": "Bader charges", "method": {"name": "r²SCAN, with Bader's analysis of the density", "program": "our DFT code", "known_error": "In our tests on over 100 crystals, our DFT code's and VASP's mean charges of an element differed by 0.01 e in the median, and by about 0.3 e at most, in perchlorates, where our DFT code's match a calculation with all the electrons."}, "notes": ["A Bader charge is not an oxidation state: in a salt it's usually smaller, and in an alloy it also counts how the atoms share the space.", "Our own script averages the atoms' charges, and gives any maximum of the density on a bond between two like atoms of a non-metal or metalloid to those atoms.", "Electrons between the atoms, as in an electride, count as an atom's unless the density has a maximum there.", "The remaining notes are on the crystal's structure and ground state.", "r²SCAN puts the magnetic metals Cr, Fe and Co too low in energy beside many of their compounds, so one that has been made can seem unstable, most of all where that element is among its competing phases.", "r²SCAN can give a metal moments that are too large, or that the real one lacks, and can choose the wrong order."], "caution": "The crystal's structure or ground state is in some doubt; see the notes after the results.", "structure": {"cell": {"a": 3.377, "c": 9.128}, "sites": [["Sc", "2a", 0, 0, 0], ["Fe", "4d", 0, 0.5, 0.25], ["B", "4e", 0, 0, 0.3994]], "relaxed_in": "r²SCAN", "starting_structure": "a calculated one from the Open Quantum Materials Database"}, "values": {"mean_charges_e": {"Sc": 1.65, "Fe": 0.09, "B": -0.91}, "mean_basin_volumes_Å3": {"Sc": 9.3, "Fe": 10.9, "B": 10.4}}, "ground_state": {"method": "r²SCAN", "program": "our DFT code", "energy_above_hull_meV_per_atom": 61, "magnetic_order": "ferromagnetic", "kind_of_order_is_decided_in_this_method": false}, "notes_on_the_results": {"notes": ["The remaining notes are on the crystal's structure and ground state.", "The magnetic order is undecided, since the lowest states are too close to rank with confidence."]}, "run_times": {"this_property": ["Our DFT code, r²SCAN single point with Bader charges (5 atoms, 1,728 k-points, spin-polarised): 44 s on 4 vCPUs (Intel Xeon)."]}}